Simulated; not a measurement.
{"formula": "K2IrCuH6", "space_group": "P-3m1", "property": "orbital make-up of the electronic states", "method": {"name": "r²SCAN, with Löwdin's projections of the states", "program": "our DFT code", "known_error": "In our tests on 61 crystals, our DFT code and VASP agreed within 0.05 eV on a centre and 1 point on a share nine times in ten, but another choice of orbitals often changes a share by 10 to 60% of itself, and typically moves a centre by 0.1 eV, or by 0.3 for an early metal's d and 0.7 for a metal's p."}, "notes": ["Our DFT code projects the states on free atoms' orbitals, made orthogonal by Löwdin's method, and our own script averages over energy, so counts and shares are approximate.", "A shell's centre is the mean energy of the middle 80% of its filled states, over all its element's atoms, and its marks are the means around their 10% and 90% points. Its count includes its share of the bonds, so a formally empty shell has one too.", "Energies are from the valence-band top, and states are counted down to −12 eV, or −17 for K 3p. A shell may have gaps between its marks, so its centre is a mean and needn't be a level. Weight in a distant band can pull a mark far out, and the centre too.", "The shares of the highest filled and the lowest empty state are means over any states that are degenerate with them. Those within 0.3 eV can differ, since a flatter band nearby can outweigh that state.", "These states are calculated without spin–orbit coupling, which would split Ir 5d.", "The remaining notes are on the crystal's structure and ground state.", "The gap in r²SCAN is typically 20 to 30% too narrow, by our tests."], "caution": "Some of these results are doubtful; see the notes after them.", "structure": {"cell": {"a": 5.679, "c": 4.946}, "sites": [["K", "2d", "1/3", "2/3", 0.2369], ["Ir", "1a", 0, 0, 0], ["Cu", "1b", 0, 0, 0.5], ["H", "6i", 0.1371, 0.8629, 0.7954]], "relaxed_in": "r²SCAN", "starting_structure": "a calculated one from the Alexandria database"}, "values": {"filled_shells": {"K 3p": {"electrons_per_atom": 6.0, "centre_eV": -13.99, "lower_mark_eV": -14.1, "upper_mark_eV": -13.9}, "Ir 5d": {"electrons_per_atom": 8.1, "centre_eV": -2.81, "lower_mark_eV": -5.8, "upper_mark_eV": -0.8}, "Cu 3d": {"electrons_per_atom": 9.8, "centre_eV": -1.15, "lower_mark_eV": -3.0, "upper_mark_eV": -0.3}, "H 1s": {"electrons_per_atom": 1.3, "centre_eV": -4.19, "lower_mark_eV": -6.8, "upper_mark_eV": -1.8}}, "shares_within_0.3_eV_of_the_valence_band_top_percent": {"Cu 3d": 63, "H 1s": 25, "Ir 5d": 8, "the rest": 4}, "shares_within_0.3_eV_of_the_conduction_band_bottom_percent": {"H 1s": 28, "Ir 5d": 26, "the rest": 46}, "shares_of_the_highest_filled_state_percent": {"Cu 3d": 59, "H 1s": 37, "the rest": 3}, "shares_of_the_lowest_empty_state_percent": {"Ir 5d": 28, "H 1s": 25, "the rest": 47}}, "ground_state": {"method": "r²SCAN", "program": "our DFT code", "energy_above_hull_meV_per_atom": 22, "magnetic_order": "none"}, "notes_on_the_results": {"notes": ["The highest energy at which K 3p holds most of the states is −13.85 eV, and the next band begins 5.70 eV above that.", "The rest of the states lies in shells that aren't named, such as most elements' outer s, or in no orbital, as between the atoms. At the conduction-band bottom it is so large that the named shells are a poor description. Most metals' empty p shells aren't projected on, so their neighbours' counts and shares take in part of that weight."]}, "run_times": {"this_property": ["Our DFT code, r²SCAN single point with density of states (10 atoms, 5×5×5 k-mesh, 11×11×11 k-mesh for the density of states): 6 s on 16 vCPUs (Intel Xeon)."]}}